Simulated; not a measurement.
{"property": "adsorption energy beyond DFT", "adsorbate": "ZnEt2", "adsorbate_name": "diethylzinc", "adsorbate_formula": "C4H10Zn", "surface": "bare α-Al₂O₃(0001)", "series": ["Adsorption of ZnEt2 on bare oxides, changing the oxide", "Adsorption of ZnEt2 on bare Al₂O₃, changing its form and face", "Adsorption of ZnEt2 on α-Al₂O₃(0001), changing how the surface is ended"], "definition": "The energy of the slab with one adsorbate, less those of the relaxed clean slab and the free adsorbate, so that a negative one means binding. It has no zero-point, thermal or spin–orbit term.", "slab": "The slab was cut from the bulk crystal, with 4 Al–O₃–Al layers, of which the lowest is held. Its back is bare and relaxed. Its cell has 56 Al and 84 O, and one adsorbate on one side, which is 0.73 per nm².", "structures": "A value beyond DFT is from single points on r²SCAN+rVV10's lattice and structures, and not at its own minimum. The structure with the adsorbate is the lowest found in which it stays whole, from poses that learned potentials proposed. Its Zn is bonded to 1 Al and 1 O of the surface; 2 of its C are each bonded to 1 Al of the surface.", "methods": {"RPA": "Exact exchange and the RPA's correlation on PBEsol's orbitals, with PAW, cutoffs of 570 eV for the orbitals and 200 eV for the response, and the DFT code's own corrections for that cutoff and for the mesh. It takes the whole slab, without spin, in a cell 22 Å high, with the Γ point, and the free adsorbate in a box. rSE adds renormalised single excitations.", "the functionals": "Plane-wave PAW DFT, with a dipole correction and Gaussian smearing of 0.01 eV, extrapolated to none. r²SCAN+rVV10 relaxed the slabs at a cutoff of 570 eV with the Γ point. rev-vdW-DF2, RPBE-D3, HSE06-D3 and ωB97M-V are self-consistent single points on those structures, at 510 eV (570 for ωB97M-V). D3 is the dftd3 library's, with zero damping for RPBE and Becke–Johnson damping for HSE06. The free adsorbate is in a box, at Γ, relaxed from a conformer that the learned potential OrbMol chose. The DFT code's cutoffs are the middle of a smooth edge, and its single points have its search for lower electronic states. The slab's runs have no spin, and that with the adsorbate was tested for a magnetic state."}, "known_errors": {"beyond DFT": "This sort of face and adsorbate is unchecked against measurements. Against 25 measured energies of small molecules on bare MgO, TiO₂ and ZnO, RPA+rSE erred by 0.15 eV (24%) on average, nearly all by binding too strongly, which met our marks; RPA erred by 0.09 eV (15%) on average, which met our marks; r²SCAN+rVV10 erred by 0.12 eV (20%) in the same cases. In 76 adsorptions on covalent faces, mostly weak ones (with a median of 0.4 eV), correcting a cluster to CCSD(T) moved RPA+rSE by 0.03 eV (6%) on average, and the RPA alone lay 0.09 eV (17%) from the result. In tests of convergence alone, a finer mesh or a higher response cutoff moved the RPA by 0.01 eV (1%) on average.", "the functionals": "Against 25 measured energies of small molecules on bare MgO, TiO₂ and ZnO, r²SCAN+rVV10 passed our check. It missed them by 0.12 eV on average (20% of their mean), always binding too strongly, and changes between like cases by 0.08 eV (23%). The other methods' errors in the energies were 9% in rev-vdW-DF2, 17% in RPBE-D3, 24% in HSE06-D3 and 19% in ωB97M-V. None of those adsorbates had Zn, so this case counts as unchecked. In 76 adsorptions of molecules on silicon and, less often, its oxide and nitride, mostly weak ones, the mean differences from our values corrected to CCSD(T) were 8% (0.05 eV) for r²SCAN+rVV10, 10% for rev-vdW-DF2, 12% for ωB97M-V, 15% for RPBE-D3 and 17% for HSE06-D3. In 70 random cases, two searches that were at least as thorough as this one differed by over 0.05 eV in five (by up to 1.2 eV, or about 50%), and in a sixth only one of them found a minimum with the molecule whole. So a lower structure is missed in a few per cent or more. In 25 cases, 1.3 to 2 times the area moved the energy by 0.02 eV on average (1%), and 0.19 at most. In 27 cases on nine crystalline faces, a slab half as thick again moved it by 0.01 eV on average (1%) and 0.08 at most, but on rutile TiO₂(110) the thickness moved it by up to 0.3 eV (12%)."}, "notes": ["In r²SCAN+rVV10 the search also met a lower product of a reaction, so the whole adsorbate is at best metastable."], "adsorption_energy_eV": {"RPA+rSE": -2.09, "RPA": -1.79, "r²SCAN+rVV10": -2.2, "rev-vdW-DF2": -1.74, "RPBE-D3": -1.83, "HSE06-D3": -2.33, "ωB97M-V": -2.17}, "agreement": "All the methods agree on the sign.", "parts_of_RPA+rSE_eV": {"without_correlation": -0.56, "RPA_correlation": -1.23, "single_excitations": -0.3}, "structure": {"about": "In Å, from the slab's nearest atom, with z along the outward normal.", "cell_ang": [[12.576, 0.0, 0.0], [-6.288, 10.891, 0.0], [0.0, 0.0, 31.0]], "adsorbate": ["Zn 0.56 -0.55 1.78", "C -1.91 -1.19 3.22", "C -1.30 0.12 2.69", "H -2.53 -1.04 4.12", "H -2.53 -1.67 2.46", "H -1.14 -1.92 3.50", "H -0.69 0.61 3.46", "H -2.12 0.86 2.63", "C 2.82 0.58 3.31", "C 2.32 -0.76 2.74", "H 2.00 1.12 3.80", "H 3.61 0.44 4.06", "H 3.21 1.22 2.52", "H 3.21 -1.36 2.44", "H 1.98 -1.42 3.55"], "nearest_atoms_of_the_slab": ["O 0.00 0.00 0.00", "Al 2.92 -0.98 0.52", "Al -1.56 0.56 0.63", "O 1.63 -2.01 0.04", "O 2.65 0.64 0.04", "O 4.48 -1.56 0.10", "O -2.82 -0.47 0.07", "O -1.81 2.18 0.10", "O -0.90 -2.40 0.11", "O -3.55 -3.12 0.09", "O 3.61 3.08 0.09", "Al 0.25 -1.50 -1.17", "O 5.23 1.06 0.10", "Al 1.16 1.10 -0.86", "Al -2.44 -1.99 -0.77", "O -4.46 1.53 0.11", "O 3.55 -3.99 0.10", "O 0.75 2.58 0.09", "Al -5.14 -2.54 0.18", "Al 2.04 3.68 0.18", "Al 3.84 1.59 -1.07", "O -5.42 -0.88 0.09", "Al -0.66 -4.08 0.11"]}, "run_times": ["the RPA on PBEsol's orbitals, in the DFT code, 2 runs (140 to 155 atoms): 66 to 70 s each on one H200.", "the RPA on PBEsol's orbitals, for the free adsorbate, in the DFT code (15 atoms): 88 s on one H200."]}